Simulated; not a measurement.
{"formula": "C36H26S4", "space_group": "P-1", "property": "Bader charges", "method": {"name": "r²SCAN+rVV10, with Bader's analysis of the density", "program": "our DFT code", "known_error": "In our tests on over 100 crystals, our DFT code's and VASP's mean charges of an element differed by 0.01 e in the median, and by about 0.3 e at most, in perchlorates, where our DFT code's match a calculation with all the electrons."}, "notes": ["Sites are numbered by element in the order of the structure's list, and are given only where an element's atoms differ by 0.05 e or more.", "A Bader charge is not an oxidation state: in a salt it's usually smaller, and in an alloy it also counts how the atoms share the space.", "Our own script averages the atoms' charges, and gives any maximum of the density on a bond between two like atoms of a non-metal or metalloid to those atoms."], "caution": "The crystal's structure or ground state is in some doubt; see the notes after the results.", "structure": {"cell": {"a": 7.269, "b": 8.911, "c": 11.006, "alpha": 101.33, "beta": 95.06, "gamma": 108.63}, "sites": [["C", "2i", -0.0008, 0.2386, 0.0149], ["C", "2i", 0.0699, 0.4733, 0.713], ["C", "2i", 0.0859, 0.619, 0.385], ["C", "2i", 0.0935, 0.1583, 0.2131], ["C", "2i", 0.1301, 0.1836, 0.0952], ["C", "2i", 0.2227, 0.1166, 0.2899], ["C", "2i", 0.2328, 0.5592, 0.4249], ["C", "2i", 0.2403, 0.4586, 0.7681], ["C", "2i", 0.2961, 0.1582, 0.0535], ["C", "2i", 0.33, 0.3398, 0.7535], ["C", "2i", 0.3409, 0.8113, 0.5704], ["C", "2i", 0.3688, 0.6615, 0.5262], ["C", "2i", 0.391, 0.0957, 0.2493], ["C", "2i", 0.4294, 0.7724, 0.1992], ["C", "2i", 0.4238, 0.1146, 0.129], ["C", "2i", 0.4373, 0.0921, 0.7107], ["C", "2i", 0.4579, 0.9392, 0.6712], ["C", "2i", 0.4875, 0.6383, 0.1765], ["H", "2i", 0.0188, 0.8224, 0.0839], ["H", "2i", 0.0385, 0.8296, 0.7536], ["H", "2i", 0.0618, 0.3701, 0.0224], ["H", "2i", 0.0541, 0.5893, 0.7526], ["H", "2i", 0.1459, 0.7864, 0.9572], ["H", "2i", 0.1922, 0.1004, 0.382], ["H", "2i", 0.2316, 0.44, 0.3782], ["H", "2i", 0.2928, 0.7761, 0.1549], ["H", "2i", 0.3295, 0.5663, 0.8402], ["H", "2i", 0.3255, 0.1731, 0.9609], ["H", "2i", 0.4038, 0.5234, 0.1108], ["H", "2i", 0.4471, 0.9036, 0.9045], ["H", "2i", 0.4878, 0.6324, 0.57], ["S", "2i", 0.1314, 0.8125, 0.4796], ["S", "2i", 0.2388, 0.1445, 0.6553]], "relaxed_in": "r²SCAN+rVV10", "starting_structure": "a measured one from the Crystallography Open Database"}, "values": {"mean_charges_e": {"C": -0.06, "H": 0.05, "S": 0.19}, "charges_of_unlike_sites_e": {"C1": -0.02, "C2": 0.0, "C3": -0.2, "C4": -0.05, "C5": -0.01, "C6": -0.05, "C7": -0.01, "C8": 0.0, "C9": -0.05, "C10": -0.21, "C11": -0.2, "C12": -0.01, "C13": -0.01, "C14": -0.02, "C15": -0.06, "C16": -0.2, "C17": 0.05, "C18": -0.02, "H1": 0.04, "H2": 0.04, "H3": 0.02, "H4": 0.04, "H5": 0.01, "H6": 0.07, "H7": 0.08, "H8": 0.08, "H9": 0.05, "H10": 0.06, "H11": 0.07, "H12": 0.04, "H13": 0.08}, "mean_basin_volumes_Å3": {"C": 10.7, "H": 6.7, "S": 22.8}}, "ground_state": {"method": "r²SCAN+rVV10", "program": "our DFT code", "energy_above_hull_meV_per_atom": 181, "magnetic_order": "none"}, "notes_on_the_results": {"notes": ["The remaining notes are on the crystal's structure and ground state.", "In our tests on crystals of molecules, so narrow a gap in r²SCAN+rVV10 was typically 25 to 40% narrower than HSE06's, which may itself be too narrow."]}, "run_times": {"this_property": ["Our DFT code, r²SCAN+rVV10 single point with Bader charges (66 atoms, 60 k-points): 35 s on 16 vCPUs (AMD EPYC)."]}}